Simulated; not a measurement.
{"formula": "Nb5Si3", "space_group": "I4/mcm", "property": "phonon-limited electrical resistivity", "method": {"name": "Harmonic phonons and their coupling to the electrons by linear response in r²SCAN, without spin–orbit coupling, and then the Boltzmann equation, whose result our own script scales to the converged plasma energy", "program": "dft", "known_error": "In our tests it gave 0.35 to 1.6 times the measured resistivities of 37 compounds, and typically 0.85 times."}, "notes": ["The mesh of phonons stands for a supercell 12 Å wide. The electrons' smearing of 0.4 eV, with which the phonons were calculated, can hide a weak charge-density wave. For the sums over the Fermi surface, the phonons and their coupling were interpolated onto a much denser mesh.", "The resistivity that is given without an axis is the inverse of the conductivity's mean over directions, the mean free path is a mean too, and the plasma energy a root mean square.", "In our tests on 20 superconductors, λ in r²SCAN was typically 1.5 times the value inferred from experiment."], "caution": "Some of these results are doubtful; see the notes after them.", "structure": {"cell": {"a": 6.586, "c": 11.882}, "sites": [["Nb", "4c", 0, 0, 0], ["Nb", "16l", 0.1665, 0.6665, 0.1487], ["Si", "4a", 0, 0, 0.25], ["Si", "8h", 0.3713, 0.8713, 0]], "relaxed_in": "r²SCAN", "starting_structure": "a measured one from the Crystallography Open Database"}, "values": {"resistivity_300K_microohm_cm": 25, "resistivity_by_axis_300K_microohm_cm": {"a": 26, "c": 24}, "resistivity_rise_300K_percent_per_K": 0.39, "resistivity_77K_microohm_cm": 2.7, "resistivity_of_8nm_wire_along_best_of_three_axes_300K_microohm_cm": null, "current_weighted_mean_free_path_300K_nm": 7.5, "drude_lifetime_300K_fs": 14, "electronic_thermal_conductivity_by_wiedemann_franz_300K_W_per_m_K": 29, "plasma_energy_eV": 3.7, "plasma_energy_by_axis_eV": {"a": 3.7, "c": 3.8}, "root_mean_square_fermi_speed_1e6_m_per_s": 0.49, "states_of_both_spins_at_fermi_level_per_eV_per_atom": 0.36, "electron_phonon_coupling_lambda": 0.31, "transport_electron_phonon_coupling": 0.31, "phonon_energy_below_which_half_of_the_transport_coupling_lies_meV": 22, "phonon_energy_below_which_half_of_the_resistivity_at_77K_lies_meV": 21}, "measured": ["Measured: resistivity 40 μΩ cm."], "ground_state": {"method": "r²SCAN", "program": "dft", "energy_above_hull_meV_per_atom": 0, "magnetic_order": "none"}, "notes_on_the_results": {"notes": ["In μΩ cm, the resistivity is 1207 times the transport coupling, λ_tr, over the square of the plasma energy in eV, times 0.92 for how fully 300 K excites the phonons, and times 1.02 for the rest: the current favours the states that scatter least, and the bands change within kT of the Fermi level. The rise with temperature and the value at 77 K are by Ziman's formula, which at 77 K lay 10 to 80% above the full Boltzmann equation in our tests.", "A square wire 8 nm wide along c, the best of three directions at right angles, would have 42.2 μΩ cm, if its walls scatter every electron diffusely. That isn't converged, so it isn't among the values.", "The mean free path isn't scaled to the converged plasma energy, and its convergence with the mesh for the Fermi surface wasn't checked. With an eighth of the points on the mesh for the Fermi surface, the resistivity comes out 1% lower, and changes by up to 4% along single directions, and the wire's differs by 40%. The full mesh's density of states is within 3% of the converged one. The phonons' own mesh wasn't refined. The phonons were calculated directly at none of the wavevectors that would double the primitive cell, so an instability there could be missed.", "The remaining notes are on the crystal's structure and ground state.", "Learned potentials relaxed some other structures of this formula and put them higher, and DFT didn't calculate them, so one may still be lower."]}, "run_times": {"this_property": ["r²SCAN single point (16 atoms, 32 k-points): 9 s on 4 vCPUs (Intel Xeon).", "r²SCAN single point (16 atoms, 432 k-points): 8 s on 16 vCPUs (AMD EPYC).", "r²SCAN relaxation (16 atoms, 144 k-points, 2 steps): 7 s on 16 vCPUs (AMD EPYC).", "r²SCAN DFPT electron–phonon coupling with its ground state, Boltzmann resistivity and Eliashberg equations (16 atoms, 243 k-points, 9-point q-mesh, 4,608-point fine k- and q-mesh): 5.5 h on 60 vCPUs (Intel Xeon).", "Together these used 329 vCPU-hours."]}}